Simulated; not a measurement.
{"formula": "Ni9Zn2Sn", "space_group": "P4/mmm", "property": "Mössbauer parameters", "of": {"nucleus": "119Sn"}, "method": {"name": "r²SCAN", "program": "dft", "known_error": "In our tests its isomer shifts missed 27 measured ones by 0.12 mm/s on average, and its splittings were typically a quarter off, and too large for tin(II)."}, "notes": ["The parameters are for atoms at rest. Velocities are for the γ ray of 23.87 keV. The splitting has the sign of eQVzz, for the excited level's tabulated quadrupole moment Q of −132 mb (Stone, IAEA, INDC(NDS)-0833, 2021).", "The hyperfine field rests on the calculated magnetic order, leaves out its orbital and dipolar parts, and isn't given as a value. At Sb in Pd₂MnSb it was 15% too large (Phys. Rev. C 13, OSTI 7362589).", "The isomer shift is against CaSnO₃ or SnO₂, from the density at the nucleus by a straight line that is fitted to the measured shifts of 27 sites. How well it ranks similar crystals hasn't been tested.", "Spin–orbit coupling is left out, which can move the gradients at and beside Sn. In our tests it moved some heavy elements' by next to nothing, and Bi's in Bi₂Se₃ by over half.", "The gradients are those of the magnetic state, whose order, uneven filling of the orbitals or slight distortion can give a site a gradient or an asymmetry that the structure's symmetry forbids.", "The remaining notes are on the crystal's structure and ground state.", "r²SCAN can give a metal moments that are too large, or that the real one lacks, and can choose the wrong order."], "caution": "The crystal's structure or ground state is in some doubt; see the notes after the results.", "structure": {"cell": {"a": 3.615, "c": 10.605}, "sites": [["Ni", "1a", 0, 0, 0], ["Ni", "2e", 0, 0.5, 0.5], ["Ni", "2g", 0, 0, 0.338], ["Ni", "4i", 0, 0.5, 0.1781], ["Zn", "2h", 0.5, 0.5, 0.3398], ["Sn", "1c", 0.5, 0.5, 0]], "relaxed_in": "r²SCAN", "starting_structure": "a calculated one from the Alexandria database"}, "values": {"sites": {"Sn": {"isomer_shift_mm_per_s": 1.38, "quadrupole_splitting_mm_per_s": -0.08, "Vzz_1e21_V_per_m2": 0.91, "asymmetry": 0, "Vzz_axis": "along c", "contact_hyperfine_field_T": null}}}, "ground_state": {"method": "r²SCAN", "program": "dft", "energy_above_hull_meV_per_atom": 26, "magnetic_order": "ferromagnetic", "kind_of_order_is_decided_in_this_method": false}, "notes_on_the_results": {"notes": ["At Sn, a coarser mesh of k-points changes the quadrupole splitting by 0.01 mm/s.", "At Sn the calculation gives a contact hyperfine field of +4.9 T, counted as positive along the crystal's net spin moment.", "By Löwdin's projections, Sn's valence shell holds 1.46 s and 3.11 p electrons, of which the p orbital along the axis of Vzz holds 1.06 electrons, and the two across it 1.02 each on average. These counts move charge from anions to cations, so they compare only between sites with like neighbours, and to about 0.03 electron. In our tests an imbalance of under 0.2 electron followed the gradient poorly. In a few test crystals an s electron was worth about +3.6 mm/s of shift, and a p electron −0.4.", "The remaining notes are on the crystal's structure and ground state.", "The magnetic order is undecided, since the lowest states are too close to rank with confidence."]}, "run_times": {"this_property": ["r²SCAN single point with electric field gradients, 2 runs (12 atoms, spin-polarised): 33 s (600 k-points) and 86 s (1,296 k-points) on 16 vCPUs (AMD EPYC).", "r²SCAN single point (12 atoms, 784 k-points, spin-polarised): 52 s on 16 vCPUs (AMD EPYC).", "Together these used 46 vCPU-minutes."]}}